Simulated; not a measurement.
{"formula": "K2Zn(H2P2O7)2·2H2O", "space_group": "P-1", "property": "point defect", "of": {"defect": "Zn vacancy"}, "method": {"name": "r²SCAN supercell at one k-point, searched from several starting structures in PBEsol, corrected for its size, and set against HSE06's band edges", "program": "VASP 6.6.1, with our DFT code for the band edges and the permittivity, and pydefect 0.10.1 for the correction"}, "notes": ["Charges from +4 to −2 were calculated, in a supercell of 93 atoms whose images lie 9.6 Å apart. There, at one mean-value k-point, away from Γ, VASP relaxed 57 defect structures with PBEsol, and then, with r²SCAN, the best at each charge that the defect held. A relaxation stops, often at its first step in the second functional, once it is predicted to gain under 4 meV more in the first or 8 meV in the second, and that gain is counted. One that runs out of steps may have up to 50 meV left. The size correction (after Kumagai and Oba) uses a static permittivity of 5.1 to 6.6 by axis.", "Only the nearest neighbours are listed, so longer bonds may be left out.", "The remaining notes are on the crystal's structure and ground state.", "The gap in r²SCAN is typically 20 to 30% too narrow, by our tests."], "caution": "Some of these results are doubtful; see the notes after them.", "structure": {"cell": {"a": 6.835, "b": 7.364, "c": 7.549, "alpha": 80.39, "beta": 72.46, "gamma": 82.96}, "sites": [["K", "2i", 0.3898, 0.7611, 0.2008], ["Zn", "1a", 0, 0, 0], ["H", "2i", 0.113, 0.3133, 0.7837], ["H", "2i", 0.1278, 0.1747, 0.642], ["H", "2i", 0.2508, 0.4529, 0.0315], ["H", "2i", 0.4477, 0.2259, 0.4266], ["P", "2i", 0.179, 0.2232, 0.2539], ["P", "2i", 0.2502, 0.6873, 0.7409], ["O", "2i", 0.0487, 0.2084, 0.7657], ["O", "2i", 0.0626, 0.7345, 0.6484], ["O", "2i", 0.2079, 0.1046, 0.1027], ["O", "2i", 0.2432, 0.8242, 0.8697], ["O", "2i", 0.2417, 0.488, 0.8317], ["O", "2i", 0.2661, 0.1433, 0.413], ["O", "2i", 0.2671, 0.4153, 0.1639], ["O", "2i", 0.4343, 0.7099, 0.5591]], "relaxed_in": "r²SCAN", "starting_structure": "a measured one from the Crystallography Open Database"}, "values": {"stable_charges": null, "transition_levels": null, "formation_energy_with_fermi_level_at_valence_band_top_eV": null, "formation_energy_with_fermi_level_in_mid_gap_eV": null}, "ground_state": {"method": "r²SCAN", "program": "our DFT code", "energy_above_hull_meV_per_atom": 0, "magnetic_order": "none"}, "notes_on_the_results": {"notes": ["The band edges are HSE06's, by our DFT code, 7.1 eV apart. Aligned by the mean electrostatic potential, HSE06's valence-band top lies 0.93 eV below r²SCAN's, and its conduction-band bottom 0.36 eV above r²SCAN's, whose gap is 5.84 eV with the supercell's settings. Unless it is said below, a deep level stays put while those edges move, so its depth changes by that edge's shift.", "The defect's levels aren't settled, since at a charge of +4 a run didn't finish or didn't settle.", "The study goes on without counting those runs of the defect, so none of the numbers below is settled. That leaves no calculated state at a charge of +4, though one there may be stable. It may lie far lower, so any formation energy below may be far too high, and any charge beyond those that were calculated is a guess. The perfect crystal itself may gain by the distortion that one of the defect's states sets off. As the Fermi level rises through the gap, the defect's charge goes from +2 to +1, then 0, then −1, then −2. (+2/+1) lies 0.27 eV above the valence-band top and 6.86 eV below the conduction-band bottom. (+1/0) lies 1.65 eV above the valence-band top and 5.48 eV below the conduction-band bottom. (0/−1) isn't settled: it comes out 1.75 eV above the valence-band top and 5.38 eV below the conduction-band bottom, but would move towards the trapped hole's level by as much as that one is too deep. The crossing (0/−2) doesn't depend on that, and lies 2.48 eV above the valence-band top. (−1/−2) lies 3.20 eV above the valence-band top and 3.93 eV below the conduction-band bottom: its hole traps itself on a single O (one with 2 H and 1 K neighbours). That comes from the closed shell's own orbital, counted from the band edge, which avoids the self-interaction that spreads such a carrier. This level moves with that edge, so HSE06's shift is no part of its depth.", "At a charge of −2, its 6 nearest O (at first 2.08 to 2.11 Å away) move by 0.2 to 0.7 Å outwards. At a charge of 0, one H atom nearby moves 2.2 Å towards the site, and then has 1 O at 0.99 Å, and two O have formed a bond of 1.47 Å. At a charge of +1, with one unpaired electron and 74% of the atoms' spin on one O, one H atom nearby moves 3.9 Å, into the empty site, and then has 1 O at 1.02 Å, while one other H atom moves 2.5 Å away from the site, and two O have formed a bond of 1.36 Å. At a charge of +2, one H atom nearby moves 4.0 Å, into the empty site, and then has 1 O at 1.03 Å, while one other H atom moves 2.2 Å away from the site, and 3 atoms have between them formed 2 O–O bonds of 1.44 to 1.48 Å. At a charge of −1 the defect has the trapped hole. 96% of its orbital is on one O. The O's 2 bonds to H, of 0.97 Å, lengthen by between 0.02 and 0.53 Å, and its bond to K, of 2.66 Å, lengthens by 0.23 Å. The O moves 0.28 Å relative to those neighbours. A bond forms between one H and one O, which close from 1.87 to 1.03 Å.", "Formation energy, not settled: 2.00 eV with the Fermi level in mid-gap (2.26 eV at the valence-band top and −5.13 eV at the conduction-band bottom), under the conditions of growth that favour the defect most, with a chemical potential, counted from the element at 0 K, of −2.84 eV for Zn, in equilibrium with O₂ gas at 1000 K and 1 bar, solid K(H₃PO₄)(H₂PO₄) from the Materials Project, solid KZn₂(HPO₄)(PO₄) from the Materials Project, solid Zn₂P₂O₇ from the Materials Project and solid KH₂PO₄ from the Materials Project. Under the conditions that favour it least, it costs 0.76 eV more. Where the energy is below zero, the defect would form until it had moved the Fermi level.", "At a charge of −1 the defect can capture an electron from the conduction-band bottom, which frees 3.93 eV. Its luminescence isn't settled, since its levels aren't, so these numbers are only for information. The atoms then move, by 3.6 amu^½ Å in mass-weighted distance, and give 2.66 eV to phonons, so the emission peaks at 1.27 eV. Of that relaxation, 0.47 eV is the correction for the cell's size, mostly for the ions' polarisation beyond it. The motion and its forces are only those within the cell. By the forces that set off that motion, the phonons' mean energy is 131 meV, and so the Huang–Rhys factor is 20. That makes the band 1.39 eV wide at half its height in the cold, and 1.40 eV at 300 K. The two states' parabolas cross 0.15 eV up, which is the classical barrier to capture without light. Any error in HSE06's gap passes into these energies.", "At a charge of +4, +3, +2 and 0 at least one starting structure didn't settle, or rearranged the whole cell, and is left out. At a charge of 0 or above, the vacancy's holes can bond the anions around it in many ways. So further starting structures brought those anions together, or moved one towards the empty site. The most promising new structures, if any, were also relaxed in r²SCAN, and count where it finds them clearly lower. A still lower one isn't ruled out. That near the valence-band top, and at so high a charge, (+2/+1) may not lie in the gap at all, given the error of the correction for the cell's size.", "These further numbers aren't settled. A state at a charge of +3 isn't counted, since this method can't put a further, loosely held hole on the same footing as the trapped first one. If it is counted, then by r²SCAN's own states, at +3, +2, +1, 0, −1 and −2, without the trapped one, (+3/+1) lies 0.85 eV above the valence-band top."], "on_the_method": {"known_error": "This sort of defect wasn't checked systematically, but donors' levels deeper than 0.1 eV were 0.4 eV from measured ones on average, and anion vacancies' 0.6 eV; formation energies were 0.5 eV off for Schottky and Frenkel pairs, nearly all in halides, and a like calculation of neutral oxygen vacancies was 0.8 eV off."}}, "run_times": {"this_property": ["Our DFT code, r²SCAN single point (31 atoms, 36 k-points): 9 s on 16 vCPUs (AMD EPYC).", "Our DFT code, HSE06 single point with band energies (31 atoms, 3×3×3 k-mesh, bands at 1 k-point): 2.9 min on 16 vCPUs (AMD EPYC).", "Our DFT code, r²SCAN single point with band energies (31 atoms, 60 k-points, bands at 4 k-points): 11 s on 16 vCPUs (AMD EPYC).", "Our DFT code, r²SCAN DFPT Γ-point phonons, permittivity and Born charges with their ground state (31 atoms, 36 k-points, further k-points of its own for the field's response): 97 s on 16 vCPUs (AMD EPYC).", "pydefect, finite-size charge corrections, 67 runs: 2 to 8 s each on 4 vCPUs, summing to 3.3 min.", "Its runs, timed or not, include those on the perfect crystal, and any on an element, but not those behind its hull of competing phases."]}}